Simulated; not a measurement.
{"formula": "LaTiTa3O11", "space_group": "C2", "property": "relaxed structure and formation energy", "method": {"name": "r²SCAN", "program": "dft", "known_error": "On oxides and halides in our tests, it missed measured formation enthalpies by 0.07 eV per atom and volumes by 1% on average. Its competing phases and elements may have used one too. Put on one zero, their energies agreed within 0.13 meV per atom in nine of ten, but about one magnetic run in fifty ended in another state."}, "notes": ["A learned potential took the relaxation's first steps, and DFT finished it. No distortion of lower symmetry was looked for, except any that an order of spins or orbitals brings, so the crystal may be unstable against one.", "The values with spin–orbit coupling rest on a further run, with no atom moved. All the others leave it out.", "The hull is built from a list of measured and predicted phases of these elements, in the same method. Most of those were relaxed by a learned potential and then loosely by DFT, which in a few left the potential's cell as it was.", "In our tests the cohesive energies of 22 transition metals missed by 0.4 eV per atom on average, and a compound carries its elements' errors in proportion.", "A label such as La1 counts that element's sites, in the structure's order.", "Our list of phases has no other structure of this formula, so none was compared.", "In a wide-gap oxide of Ti, V, Nb, Ta, Mo or W, the gap in r²SCAN is typically 0 to 15% below the measured edge of absorption, by our tests."], "structure": {"cell": {"a": 6.113, "b": 10.95, "c": 12.292, "beta": 90.24}, "sites": [["La", "2a", 0, 0, 0], ["La", "2b", 0, 0.3336, 0.5], ["Ti", "4c", 0.168, 0.4944, 0.2512], ["Ta", "2a", 0, 0.3356, 0], ["Ta", "2b", 0, 0.0024, 0.5], ["Ta", "4c", 0.1335, 0.1627, 0.2487], ["Ta", "4c", 0.1771, 0.8409, 0.2504], ["O", "4c", 0.0028, 0.9938, 0.7867], ["O", "4c", 0.0077, 0.3313, 0.2864], ["O", "4c", 0.1018, 0.1928, 0.0924], ["O", "4c", 0.1062, 0.1368, 0.4085], ["O", "4c", 0.1079, 0.7721, 0.7478], ["O", "4c", 0.1242, 0.5394, 0.7517], ["O", "4c", 0.1543, 0.4483, 0.0948], ["O", "4c", 0.1591, 0.8822, 0.4068], ["O", "4c", 0.2319, 0.1641, 0.7497], ["O", "4c", 0.2369, 0.8477, 0.0924], ["O", "4c", 0.2414, 0.4818, 0.4049]], "relaxed_in": "r²SCAN", "before_relaxation": {"source": "a guess, made by putting other elements into another crystal's structure, and relaxing or resizing it with learned potentials", "space_group": "C2", "cell": {"a": 6.138, "b": 10.928, "c": 12.287, "beta": 90.2}, "sites": [["La", "2a", 0, 0, 0], ["La", "2b", 0, 0.3348, 0.5], ["Ti", "4c", 0.168, 0.4951, 0.2515], ["Ta", "2a", 0, 0.337, 0], ["Ta", "2b", 0, 0.002, 0.5], ["Ta", "4c", 0.1356, 0.163, 0.2487], ["Ta", "4c", 0.1773, 0.8412, 0.2504], ["O", "4c", 0.0037, 0.9939, 0.786], ["O", "4c", 0.0068, 0.3313, 0.2858], ["O", "4c", 0.099, 0.1926, 0.0928], ["O", "4c", 0.1045, 0.1372, 0.4083], ["O", "4c", 0.1079, 0.7718, 0.7483], ["O", "4c", 0.1246, 0.5391, 0.7514], ["O", "4c", 0.1551, 0.4481, 0.0948], ["O", "4c", 0.16, 0.8824, 0.4067], ["O", "4c", 0.2367, 0.164, 0.7494], ["O", "4c", 0.2377, 0.8487, 0.0925], ["O", "4c", 0.2431, 0.4803, 0.4049]]}}, "values": {"formation_energy_eV_per_atom": -3.319, "energy_above_hull_meV_per_atom": 0, "cohesive_energy_eV_per_atom": 7.3, "band_gap_eV": 3.4, "gap_is_direct": false, "least_direct_gap_eV": 3.49, "density_g_per_cm3": 7.31, "volume_Å3_per_atom": 12.86, "magnetic_order": "none", "formation_energy_with_spin_orbit_eV_per_atom": -3.316, "band_gap_with_spin_orbit_eV": 3.33, "least_direct_gap_with_spin_orbit_eV": 3.46, "dimensions_of_bonding": 3, "is_polar": true, "nearest_neighbours_Å": {"Ti–O": 1.85, "Ta–O": 1.9, "La–O": 2.43}, "neighbours": {"La1 and La2": "8 O at 2.43 to 2.63 Å", "Ti": "6 O at 1.85 to 2.08 Å [1 more O at 2.79 Å]", "Ta1 and Ta2": "6 O at 1.94 to 2.03 Å [TaO₆ octahedron, angles 79 to 101°]", "Ta3": "7 O at 1.96 to 2.23 Å [TaO₇ pentagonal bipyramid]", "Ta4": "7 O (6 at 1.90 to 2.07 and 1 at 2.49 Å) [distorted TaO₇ pentagonal bipyramid]", "O1 and O2": "2 Ta at 2.05 to 2.07 Å, 1 Ti at 2.07 to 2.08 Å and 1 La at 2.62 to 2.63 Å", "O3, O4, O8 and O10": "2 Ta at 1.96 to 2.03 Å (134 to 137° apart) and 1 La at 2.43 to 2.52 Å", "O5": "2 Ta at 1.90 and 1.98 Å (166° apart)", "O6": "1 Ti at 1.85 Å and 2 Ta at 2.00 and 2.49 Å", "O7 and O11": "1 Ta at 1.94 to 1.97 Å, 1 Ti at 1.94 to 1.99 Å (Ta–O–Ti 138 to 139°) and 1 La at 2.48 to 2.49 Å", "O9": "1 Ti at 1.96 Å and 2 Ta at 2.01 and 2.23 Å"}, "shortest_distances_of_other_pairs_Å": {"Ti–Ta": 3.39, "Ta–Ta": 3.4, "La–Ta": 3.55, "La–Ti": 3.68}, "lowest_mixture_of_other_formulas": [{"formula": "LaTa7O19", "space_group": "P-6c2", "share_of_atoms": 0.562, "formation_energy_eV_per_atom": -3.213, "structure_is_from": "the Materials Project"}, {"formula": "LaTiTaO6", "space_group": "Pna2_1", "share_of_atoms": 0.375, "formation_energy_eV_per_atom": -3.476, "structure_is_from": "the Materials Project"}, {"formula": "TiO2", "space_group": "I4_1/amd", "share_of_atoms": 0.062, "formation_energy_eV_per_atom": -3.326, "structure_is_from": "the Materials Project"}], "energy_above_that_mixture_meV_per_atom": 0}, "notes_on_the_results": {"notes": ["Through its 8 O, each La shares edges with 2 Ti and 7 Ta. Through its 6 O, Ti shares edges with 2 La and 2 Ta, and corners with 6 Ta. Through their 6 O, Ta1 and Ta2 each share edges with 3 La, and corners with 2 Ti and 4 Ta (Ta–O–Ta 134 to 137°). Through their 7 O, Ta3 and Ta4 each share edges with 2 La, 1 Ti and 2 Ta, and corners with 2 Ti and 3 Ta.", "The formation energy is relative to double hcp La, ω-Ti (lower in r²SCAN than its usual form), bcc Ta and O₂ molecules.", "The TiO₂ in the mixture lies 14 meV per atom below its usual form, which is in space group P4_2/mnm (COD 9001681).", "The relaxed crystal is itself among the listed phases, one built by analogy with a form of LaZrTa₃O₁₁.", "No moments survive from a start with parallel spins.", "The band gap is indirect, from the zone-boundary point k = (0, 0, 0.5) to a point near k = (0.15, 1, −0.18). The least direct gap lies at a point near k = (0.28, 0, −0.25). Here k is in the reciprocal axes of the conventional cell."]}, "run_times": {"relaxation_and_ground_state": ["The learned potential PET-MAD, first guess at the structure, which DFT may not use (32 atoms): 12 s on 4 vCPUs (Intel Xeon).", "r²SCAN single point, 2 runs (32 atoms): 14 s (24 k-points, spin-polarised) and 25 s (108 k-points) on 16 vCPUs (AMD EPYC).", "r²SCAN single point (32 atoms, 16 k-points): 12 s on 4 vCPUs (AMD EPYC).", "r²SCAN relaxation (32 atoms, 24 k-points, 6 steps): 20 s on 16 vCPUs (AMD EPYC).", "r²SCAN single point with band energies, 2 runs (32 atoms, 24 k-points): 24 s (bands at 35 k-points) and 42 s (bands at 82 k-points) on 16 vCPUs (AMD EPYC).", "r²SCAN+SOC single point with band energies (32 atoms, 16 k-points, bands at 12 k-points): 40 s on 16 vCPUs (AMD EPYC).", "Together these used 46 vCPU-minutes."]}}